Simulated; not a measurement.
{"formula": "Ti5Ru4Zn", "space_group": "P4/mmm", "property": "plasma frequency and Fermi velocity", "method": {"name": "r²SCAN", "program": "The DFT code and BoltzTraP2 26.3.1", "known_error": "In our tests on 28 metals, its plasma frequencies missed the measured ones by 13% in the median and were mostly too high, most of all in the magnets Fe and FeSn, at 1.7 and 2.6 times the measured."}, "notes": ["BoltzTraP2 interpolated the bands from 2277 irreducible k-points. The sums over the Fermi surface are at 300 K, without spin–orbit coupling. The plasma frequency is Drude's, unscreened. All electrons are taken to have one mean free path λ, which isn't calculated. Correlations that make electrons heavier are left out."], "values": {"plasma_frequency_eV": 2.68, "rms_fermi_velocity_1e5_m_per_s": 4.24, "resistivity_times_mean_free_path_1e-16_ohm_m2": 32.6, "lowest_plasma_frequency_eV": 1.96, "highest_plasma_frequency_eV": 2.98, "resistivity_times_mean_free_path_along_best_axis_1e-16_ohm_m2": 28.8, "resistivity_times_mean_free_path_along_worst_axis_1e-16_ohm_m2": 44.3}, "structure": {"cell": {"a": 3.075, "c": 15.401}, "sites": [["Ti", "1a", 0, 0, 0], ["Ti", "2g", 0, 0, 0.1986], ["Ti", "2g", 0, 0, 0.3961], ["Ru", "2h", 0.5, 0.5, 0.0994], ["Ru", "2h", 0.5, 0.5, 0.299], ["Zn", "1d", 0.5, 0.5, 0.5]], "relaxed_in": "r²SCAN", "starting_structure": "a calculated one from the Alexandria database"}, "ground_state": {"method": "r²SCAN", "program": "dft", "energy_above_hull_meV_per_atom": 12, "magnetic_order": "none"}, "notes_on_the_results": {"notes": ["The plasma frequency is 2.98 eV in the ab plane and 1.96 along c, with a root mean square of 2.68. On their own k-mesh, these sums have 0.22 states per eV and atom at the Fermi level.", "The resistivity times λ is 28.8 × 10⁻¹⁶ Ω m² in the ab plane and 44.3 along c, with a harmonic mean of 32.6."]}, "run_times": {"this_property": ["r²SCAN single point with band energies (10 atoms, 324 k-points, bands at 63 k-points): 13 s on 4 vCPUs (AMD EPYC).", "r²SCAN single point with band energies, 9 runs (10 atoms, 324 k-points): from 7 s (bands at 144 k-points) to 23 s (bands at 1,138 k-points) on 16 vCPUs (AMD EPYC), summing to 2.4 min.", "BoltzTraP2, band interpolation and Boltzmann transport, 5 runs (10 atoms, 6 bands): from 4 s (63 irreducible k-points) to 44 s (2,277 irreducible k-points) on 4 vCPUs (AMD EPYC), summing to 67 s.", "Together these used 44 vCPU-minutes."]}}